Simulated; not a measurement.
{"formula": "Mg2VNi3Sb3", "space_group": "Cc", "property": "electric field gradients and quadrupole couplings", "method": {"name": "r²SCAN", "program": "our DFT code", "known_error": "In our tests on 74 crystals, 83 quadrupole couplings of various elements lay typically 10% from the measured ones, and within 25% four times in five, though small ones can be far off."}, "notes": ["The gradients are for atoms at rest. Vzz is the tensor's principal value of largest size. A coupling is the size of eQVzz/h, for the isotope's tabulated quadrupole moment Q (Stone, IAEA, INDC(NDS)-0833, 2021). A site's number counts its element's sites in the structure's order.", "Spin–orbit coupling is left out, which can move the gradients at and beside Sb. In our tests it moved some heavy elements' by next to nothing, and Bi's in Bi₂Se₃ by over half."], "caution": "Some of these results are doubtful; see the notes after them.", "structure": {"cell": {"a": 7.28, "b": 12.596, "c": 7.276, "beta": 109.42}, "sites": [["Mg", "4a", 0, 0.0834, 0], ["Mg", "4a", 0.0065, 0.2497, 0.5001], ["V", "4a", 0.0076, 0.4165, 0.0053], ["Ni", "4a", 0.3564, 0.4161, 0.1193], ["Ni", "4a", 0.3884, 0.2377, 0.6196], ["Ni", "4a", 0.3913, 0.0743, 0.1388], ["Sb", "4a", 0.2506, 0.0823, 0.7566], ["Sb", "4a", 0.2551, 0.4137, 0.7485], ["Sb", "4a", 0.2571, 0.2462, 0.2502]], "relaxed_in": "r²SCAN", "starting_structure": "a calculated one from the Open Quantum Materials Database"}, "values": {"sites": {"Mg1": {"Vzz_1e21_V_per_m2": 0.27, "asymmetry": 0.19, "isotope": "25Mg", "quadrupole_coupling_size_MHz": 1.28, "highest_NQR_line_MHz": 0.381}, "Mg2": {"Vzz_1e21_V_per_m2": 0.29, "asymmetry": 0.29, "isotope": "25Mg", "quadrupole_coupling_size_MHz": 1.4, "highest_NQR_line_MHz": 0.412}, "V": {"Vzz_1e21_V_per_m2": -1.14, "asymmetry": 0.4, "isotope": "51V", "quadrupole_coupling_size_MHz": 1.43, "highest_NQR_line_MHz": 0.301}, "Ni1": {"Vzz_1e21_V_per_m2": 5.29, "asymmetry": 0.11, "isotope": "61Ni", "quadrupole_coupling_size_MHz": 20.7, "highest_NQR_line_MHz": 10.4}, "Ni2": {"Vzz_1e21_V_per_m2": 5.38, "asymmetry": 0.18, "isotope": "61Ni", "quadrupole_coupling_size_MHz": 21.1, "highest_NQR_line_MHz": 10.6}, "Ni3": {"Vzz_1e21_V_per_m2": 4.05, "asymmetry": 0.71, "isotope": "61Ni", "quadrupole_coupling_size_MHz": 15.9, "highest_NQR_line_MHz": 8.58}, "Sb1": {"Vzz_1e21_V_per_m2": 2.67, "asymmetry": 0.62, "Vzz_axis": "at 70° to its shortest bond (to Ni)", "isotope": "121Sb", "quadrupole_coupling_size_MHz": 35.1, "highest_NQR_line_MHz": 9.88}, "Sb2": {"Vzz_1e21_V_per_m2": -2.28, "asymmetry": 0.47, "Vzz_axis": "at 75° to its shortest bond (to Ni)", "isotope": "121Sb", "quadrupole_coupling_size_MHz": 30.0, "highest_NQR_line_MHz": 8.65}, "Sb3": {"Vzz_1e21_V_per_m2": 3.3, "asymmetry": 0.42, "Vzz_axis": "at 64° to its shortest bond (to Ni)", "isotope": "121Sb", "quadrupole_coupling_size_MHz": 43.3, "highest_NQR_line_MHz": 12.6}}}, "ground_state": {"method": "r²SCAN", "program": "our DFT code", "energy_above_hull_meV_per_atom": 0, "magnetic_order": "none"}, "notes_on_the_results": {"notes": ["By Löwdin's projections, Sb1's p orbital along the axis of Vzz holds 1.39 electrons, and the two across it 1.39 each on average; Sb2's p orbital along the axis of Vzz holds 1.39 electrons, and the two across it 1.39 each on average; Sb3's p orbital along the axis of Vzz holds 1.38 electrons, and the two across it 1.38 each on average. These counts move charge from anions to cations, so they compare only between sites with like neighbours, and to about 0.03 electron. In our tests an imbalance of under 0.2 electron followed the gradient poorly.", "The gradient at Ni1, Ni2 and Ni3 is less sure than the known error says. In our repeats of gradients over 0.3 × 10²¹ V/m² that passed our other checks, our DFT code's and VASP's sizes differed by over a quarter at 17 of 48 sites of Ni and 12 of 44 of Ir, against 4% of all others.", "The remaining notes are on the crystal's structure and ground state.", "Without spin–orbit coupling, a narrow gap in r²SCAN of a compound of Sb, Te, Hg or Tl can be too wide as well as too narrow."]}, "run_times": {"this_property": ["Our DFT code, r²SCAN single point with electric field gradients (18 atoms, 5×5×5 k-mesh): 28 s on 16 vCPUs (AMD EPYC).", "Our DFT code, r²SCAN single point (18 atoms, 5×5×5 k-mesh): 44 s on 16 vCPUs (AMD EPYC).", "Together these used 19 vCPU-minutes."]}}